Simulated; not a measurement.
{"formula": "(O2)Zn2F6", "space_group": "P2/c", "property": "magnetic ground state among collinear orders", "method": {"name": "r²SCAN+rVV10", "program": "dft", "known_error": "On oxides and halides that come out as metals without a U in our tests, it told rightly whether a magnet has a net moment or is an antiferromagnet in 25 of 44, and gave moments to 32 of 38 that have no magnetic order. Its competing phases and elements may have used any of our builds. Put on one zero, their energies agreed within 0.13 meV per atom in nine of ten, but about one magnetic run in fifty ended in another state."}, "notes": ["The moments are spins alone, and a site's is that within a sphere whose radius is about 0.4 of its atom's shortest bond.", "A label such as F1 counts that element's sites, in the structure's order.", "The polarisation is averaged over about 0.1 eV, and is negative since it favours the spin of the negative moments.", "r²SCAN+rVV10 can give a metal moments that are too large, or that the real one lacks, and can choose the wrong order."], "caution": "Some of these results are doubtful; see the notes after them.", "structure": {"cell": {"a": 4.071, "b": 8.483, "c": 8.826, "beta": 115.83}, "sites": [["Zn", "4g", 0.1102, 0.1466, 0.1028], ["O", "4g", 0.1332, 0.3798, 0.8108], ["F", "4g", 0.0534, 0.3566, 0.0339], ["F", "4g", 0.1313, 0.0805, 0.628], ["F", "4g", 0.3457, 0.1626, 0.351]], "relaxed_in": "r²SCAN+rVV10", "starting_structure": "a calculated one from the Alexandria database"}, "values": {"magnetic_order": "ferrimagnetic", "kind_of_order_is_decided_in_this_method": false, "net_moment_μB_per_formula_unit": 0.0, "site_moments_μB": {"Zn": 0.17, "O": -0.32, "F1": 0.21, "F2": 0.16, "F3": 0.05}, "spin_polarisation_at_fermi_level_percent": -100, "whole_band_gap_of_the_insulating_spin_eV": 1.67, "list_of_orders": [{"order": "parallel spins on Zn", "energy_meV_per_magnetic_atom": 0}, {"order": "spins opposed in all of the F1–O pairs at 2.14 Å, none of the F1–F1 pairs at 2.50 Å, all of the F1–O pairs at 2.89 Å, half of the Zn–Zn pairs at 3.10 Å and all at 4.07 Å", "energy_meV_per_magnetic_atom": 1.5}, {"order": "spins opposed in all of the F1–O pairs at 2.14 Å, all of the F1–F1 pairs at 2.50 Å, none of the F1–O pairs at 2.89 Å, none of the Zn–Zn pairs at 3.10 Å and none at 4.07 Å", "energy_meV_per_magnetic_atom": 1.8}]}, "ground_state": {"method": "r²SCAN+rVV10", "program": "dft", "energy_above_hull_meV_per_atom": 97}, "notes_on_the_results": {"notes": ["By their coarse meshes of k-points, the list's energies can be several meV off.", "The magnetic order is undecided, since the lowest states are too close to rank with confidence. The values are for one of them. The pairs that F bridges at over 140° are Zn–F–Zn at 4.07 Å (158°). The sites' moments are cancelled by an opposed spin that is spread over the other atoms and between them.", "This is the lowest state found from 20 collinear starts. The list's distances and energies, per Zn, are from rougher runs with fewer k-points, on the structure relaxed from parallel spins. With the two compared states relaxed and with the full k-points, the best other state whose large spins aren't parallel lies 1.4 meV per Zn higher. The list leaves out further states, from +2.5 up.", "It is a half-metal, with its gap in the spin of the positive moments. The crystal's O₂ or O₃ groups have unpaired electrons, which r²SCAN+rVV10 spreads into a band. The superoxides of K, Rb and Cs are really insulators (Kováčik et al., 2012, arXiv:1206.1423), and this crystal may well be one too."]}}